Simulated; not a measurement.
{"formula": "K4OIBr", "space_group": "I4mm", "property": "effective masses", "method": {"name": "r²SCAN+rVV10 without spin–orbit coupling or phonons, as the bare bands' conductivity masses, averaged over each edge's carriers at 300 K", "program": "The DFT code and BoltzTraP2 26.3.1", "known_error": "In our tests against HSE06 with spin–orbit coupling, r²SCAN's mean masses were 8% off for the electrons of 12 semiconductors and 13% off for the holes of nine, which were mostly too light."}, "notes": ["A carrier's mass is the harmonic mean over directions.", "The distance to the next band is the least at one k-point, among the states within 0.1 eV of the edge.", "Values are capped at 50 mₑ. A heavier mass is only rough, and the interpolation's noise can make it far too light.", "The remaining notes are on the crystal's structure and ground state.", "The gap in r²SCAN+rVV10 is typically 20 to 30% too narrow, by our tests."], "values": {"electron_mass_mₑ": 0.4, "electron_masses_by_direction_mₑ": {"in the ab plane": 0.39, "along c": 0.44}, "electron_density_of_states_mass_mₑ": 0.39, "effective_density_of_conduction_states_at_300_K_per_cm3": 6.2e+18, "conduction_bottom_at": "Γ", "distance_to_the_next_conduction_band_eV": 1.28, "hole_mass_mₑ": 2.0, "hole_masses_by_direction_mₑ": {"in the ab plane": 1.3, "along c": "over 50"}, "hole_density_of_states_mass_mₑ": 6.5, "effective_density_of_valence_states_at_300_K_per_cm3": 4.1e+20, "valence_top_at": "Γ", "distance_to_the_next_valence_band_eV": 0.0}, "structure": {"cell": {"a": 5.156, "c": 16.876}, "sites": [["K", "2a", 0, 0, 0], ["K", "2a", 0, 0, 0.3025], ["K", "4b", 0, 0.5, 0.1456], ["O", "2a", 0, 0, 0.1502], ["I", "2a", 0, 0, 0.7966], ["Br", "2a", 0, 0, 0.5066]], "relaxed_in": "r²SCAN+rVV10", "starting_structure": "a calculated one from the Open Quantum Materials Database"}, "ground_state": {"method": "r²SCAN+rVV10", "program": "dft", "energy_above_hull_meV_per_atom": 8, "magnetic_order": "none"}, "notes_on_the_results": {"notes": ["Holes, whose edge lies at Γ: 1.33 mₑ in the ab plane and 190 along c, with a harmonic mean of 1.98. Their density-of-states mass, with all bands and valleys, is 6.46 mₑ. Two bands meet at the edge, to within 5 meV."]}, "run_times": {"this_property": ["r²SCAN+rVV10 single point with band energies, 2 runs (7 atoms, 75 k-points): 13 s (bands at 1 k-point) and 14 s (bands at 30 k-points) on 4 vCPUs (Intel Xeon).", "r²SCAN+rVV10 single point with band energies, 5 runs (7 atoms, 75 k-points): from 10 s (bands at 127 k-points) to 14 s (bands at 320 k-points) on 16 vCPUs (Intel Xeon), summing to 56 s.", "BoltzTraP2, band interpolation and Boltzmann transport (7 atoms, 4 bands, 576 irreducible k-points): 14 s on 4 vCPUs (AMD EPYC).", "Together these used 18 vCPU-minutes."]}}